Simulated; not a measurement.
{"formula": "La4AuSeS2", "space_group": "P2/m", "property": "Mössbauer parameters", "of": {"nucleus": "197Au"}, "method": {"name": "r²SCAN+rVV10", "program": "dft", "known_error": "Those of linear gold(I) were 11 to 38% too small, and those of square-planar gold(III) up to 1.9 mm/s off, most of all where the measured one is near zero."}, "notes": ["Spin–orbit coupling is left out, which can move the gradients at and beside Au. In our tests it moved some heavy elements' by next to nothing, and Bi's in Bi₂Se₃ by over half.", "The line was fitted to shifts from −1.47 to +2.45 mm/s, so one outside that range may be further off."], "values": {"sites": {"Au": {"isomer_shift_mm_per_s": null, "quadrupole_splitting_mm_per_s": -1.74, "Vzz_1e21_V_per_m2": -15.1, "asymmetry": 0.73, "Vzz_axis": "towards a neighbouring La"}}}, "structure": {"cell": {"a": 7.398, "b": 4.208, "c": 7.389, "beta": 109.37}, "sites": [["La", "2m", 0.2478, 0, 0.7351], ["La", "2n", 0.2541, 0.5, 0.2608], ["Au", "1a", 0, 0, 0], ["Se", "1e", 0.5, 0.5, 0], ["S", "1f", 0, 0.5, 0.5], ["S", "1g", 0.5, 0, 0.5]], "relaxed_in": "r²SCAN+rVV10", "starting_structure": "a calculated one from the Alexandria database"}, "ground_state": {"method": "r²SCAN+rVV10", "program": "dft", "energy_above_hull_meV_per_atom": 52, "magnetic_order": "none"}, "notes_on_the_results": {"notes": ["The parameters are for atoms at rest. Velocities are for the γ ray of 77.3 keV. The splitting has the sign of eQVzz, for the ground level's tabulated quadrupole moment Q of +547 mb (Stone, IAEA, INDC(NDS)-0833, 2021).", "At Au the isomer shift comes out as +8.88 mm/s.", "By Löwdin's projections in the DFT code, Au's d orbitals hold 9.56 electrons, and dxy + dx²−y² − (dxz + dyz)/2 − dz² is −0.01, with z along the axis of Vzz. These counts move charge from anions to cations, so they compare only between sites with like neighbours, and to about 0.03 electron. A positive imbalance makes Vzz more positive, but uneven p orbitals, which aren't counted, often outweigh it.", "The isomer shift is against a source in Pt, from the density at the nucleus by a straight line that is fitted to the measured shifts of 12 sites. It misses those by nearly a fifth of their range, so the shift isn't given as a value."]}, "run_times": {"this_property": ["r²SCAN+rVV10 single point with electric field gradients (8 atoms, 1,760 k-points): 78 s on 16 vCPUs (Intel Xeon).", "r²SCAN+rVV10 single point with electric field gradients on a coarser k-mesh as a check (8 atoms, 864 k-points): 1.8 min on 4 vCPUs (Intel Xeon).", "r²SCAN+rVV10 single point (8 atoms, 384 k-points): 17 s on 16 vCPUs (AMD EPYC).", "Together these used 32 vCPU-minutes."]}}